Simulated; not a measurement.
{"material": "amorphous Sn₇₁W₁₆Zn₁₃ oxide", "nominal_atomic_percent": {"O": 67.0, "Sn": 23.43, "W": 5.28, "Zn": 4.29}, "how_its_cells_were_made": "The learned potential PET-MAD-S 1.6 cooled 6 melts of about 99 atoms (starting temperature 3200 to 3600 K) at 70 to 79 K/ps, with its pressure corrected to DFT's, to 45% of their starting temperature, and then to 300 K in a few ps. VASP, in r²SCAN+rVV10 without spin, then relaxed each glass's atoms and volume at 0 K. Springs kept the hot anions from pairing. So fast a quench leaves more disorder than a real glass has, and the composition may really crystallise or unmix.", "cell": "Number 3 of 6. One cell's values scatter about the glass's.", "atoms_in_the_cell": {"O": 66, "Sn": 23, "W": 5, "Zn": 5}, "structure": {"method": "A learned potential's quench, last relaxed in r²SCAN+rVV10 by our DFT code.", "cubic_cell_side_angstrom": 10.786, "positions_angstrom": {"O": [[3.55, 2.48, 8.02], [0.54, 2.48, 8.38], [10.46, 0.94, 10.76], [7.38, 6.89, 3.45], [4.68, 1.98, 10.47], [2.98, 3.5, 4.53], [2.48, 7.43, 0.91], [0.11, 9.07, 0.73], [0.49, 4.6, 10.23], [4.29, 8.08, 9.42], [1.83, 4.33, 6.96], [10.7, 5.83, 7.82], [1.64, 8.67, 3.81], [9.98, 4.19, 1.97], [1.7, 10.61, 7.49], [0.12, 0.06, 5.15], [4.28, 9.43, 4.02], [2.25, 2.67, 10.76], [8.97, 3.96, 7.5], [7.95, 4.05, 3.39], [6.45, 10.6, 0.69], [4.89, 4.48, 3.12], [8.12, 8.59, 1.23], [3.65, 6.01, 5.46], [5.02, 0.79, 6.59], [0.61, 2.03, 2.4], [2.59, 4.5, 1.95], [1.41, 5.78, 3.96], [8.66, 8.12, 7.18], [7.52, 5.82, 8.65], [0.17, 3.31, 4.86], [10.19, 7.0, 2.42], [1.99, 10.64, 9.96], [8.62, 1.89, 1.81], [3.65, 1.82, 2.11], [6.99, 8.95, 9.29], [9.22, 8.52, 4.44], [5.04, 4.97, 0.22], [7.15, 0.83, 8.85], [9.87, 7.01, 9.9], [9.69, 6.03, 5.26], [7.94, 5.75, 0.84], [1.58, 7.91, 8.88], [10.03, 9.56, 8.89], [6.3, 2.81, 1.59], [5.38, 3.55, 5.98], [9.76, 10.56, 2.67], [2.88, 5.43, 9.25], [0.7, 8.11, 6.17], [1.93, 10.62, 1.98], [3.34, 8.89, 6.57], [7.04, 5.46, 5.85], [4.99, 5.79, 7.76], [7.6, 10.46, 6.13], [8.61, 3.52, 10.13], [8.49, 1.65, 4.53], [6.34, 3.28, 8.35], [6.19, 8.34, 5.65], [9.43, 0.88, 7.68], [5.57, 7.7, 0.66], [5.77, 1.53, 3.93], [4.08, 9.77, 0.96], [7.2, 10.17, 3.54], [4.61, 10.43, 9.26], [3.8, 6.85, 3.03], [2.73, 0.86, 5.05]], "Sn": [[10.54, 7.82, 7.99], [3.93, 6.51, 10.62], [4.4, 3.47, 1.26], [3.24, 0.76, 0.43], [6.93, 0.92, 2.29], [0.14, 7.35, 4.33], [8.04, 3.77, 1.22], [3.15, 8.73, 2.44], [6.27, 3.51, 4.22], [5.31, 1.5, 8.6], [1.77, 9.88, 5.59], [10.58, 4.45, 6.37], [0.92, 3.66, 1.15], [5.83, 10.37, 5.07], [9.04, 10.53, 4.67], [3.69, 2.32, 6.03], [2.94, 9.35, 8.53], [8.21, 10.05, 8.02], [1.99, 3.65, 8.93], [0.31, 0.57, 8.76], [9.44, 5.15, 9.31], [7.92, 7.28, 5.45], [9.7, 2.76, 3.47]], "W": [[6.47, 4.91, 7.54], [3.15, 5.3, 3.82], [0.15, 10.67, 1.37], [8.42, 7.09, 2.0], [5.71, 9.23, 10.5]], "Zn": [[3.01, 5.88, 7.33], [0.79, 7.41, 10.72], [4.41, 7.8, 5.32], [8.43, 2.33, 8.48], [2.21, 1.79, 3.47]]}}, "density": {"method": "The volume that VASP's r²SCAN+rVV10 gave after the learned potential's quench.", "known_error": "It was 4% from the measured density (root mean square) in 45 oxide glasses and dense films.", "g_per_cm3": 6.66}, "thermal_conductivity": {"method": "Calculated by the harmonic theory of Allen and Feldman, in r²SCAN+rVV10 without spin, by our plane-wave PAW DFT code. That relaxed the cell's atoms again at its volume, to 0.003 eV/Å, and found its force constants by perturbation theory, at 500 eV and Γ. They were interpolated to 4×4×4 wavevectors, with the long-ranged forces of the Born charges. A mode's diffusivity sums its couplings to the others by the heat flux, and we gave that sum's delta function a Gaussian's standard deviation of 1.1 meV, which is four spacings of the lower half of the modes. The modes have Bose–Einstein statistics, and the structure is frozen at every temperature. Anharmonicity, the long free paths of sound waves, any electrons' heat and a film's interfaces are left out.", "known_error": "It usually reads low, and it failed its check on films. For about 55 bulk oxide glasses at room temperature, it gave a median 0.8 of the measured value, and 0.65 to 1.1 for eight in ten. About a quarter of those were measured as diffusivities, which we multiplied by our own heat capacities. For 19 oxide and nitride films the median was 0.8 too, but that range was 0.5 to 1.6, and it predicted the changes between one laboratory's films no better than assuming none. In–Zn and In–Ga–Zn oxides read 0.45 to 0.75, and no oxide of Hf or Zr could be checked. Other temperatures are nearly unchecked, and the cold values can be much lower still, as Si₃N₄'s was at 100 K.", "at_300_k_w_per_m_k": 0.7, "along_x_y_and_z_at_300_k_w_per_m_k": [0.692, 0.701, 0.706], "by_temperature_w_per_m_k": {"100 K": 0.381, "150 K": 0.508, "200 K": 0.595, "250 K": 0.656, "300 K": 0.7, "400 K": 0.754, "500 K": 0.785, "600 K": 0.803}}, "dielectric_response": {"method": "Perturbation theory in r²SCAN+rVV10 by our DFT code, on a shifted 2×2×2 mesh, with the ions' part from the harmonic modes at Γ. One soft mode can dominate that part in a cell.", "known_error": "These weren't themselves checked against measurements. In 356 oxide cells both constants were a median 2% above those of a method in VASP, whose static constant erred by about 25% against measured oxides. That one was 1.6 to 1.8 times too high for five of nine films with much La or Zr, and only 0.4 to 0.6 of the four highest measured constants, those of Nb₂O₅, SrTa₂O₆, LaLuO₃ and a bismuth borate.", "electronic_dielectric_constant": 4.25, "static_dielectric_constant": 15.8, "mean_born_charges_e": {"O": -2.06, "Sn": 4.21, "W": 5.52, "Zn": 2.31}}, "run_times": ["r²SCAN+rVV10 relaxation, perturbation theory with a field and Allen–Feldman sums in our DFT code (99 atoms): 574 s on 16 vCPUs (AMD EPYC)."]}